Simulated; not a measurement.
{"formula": "C4H6N2OS", "space_group": "P2_12_12_1", "property": "Bader charges", "method": {"name": "r²SCAN+rVV10, with Bader's analysis of the density", "program": "our DFT code", "known_error": "In our tests on over 100 crystals, our DFT code's and VASP's mean charges of an element differed by 0.01 e in the median, and by about 0.3 e at most, in perchlorates, where our DFT code's match a calculation with all the electrons."}, "notes": ["Sites are numbered by element in the order of the structure's list, and are given only where an element's atoms differ by 0.05 e or more.", "A Bader charge is not an oxidation state: in a salt it's usually smaller, and in an alloy it also counts how the atoms share the space.", "Our own script averages the atoms' charges, and gives any maximum of the density on a bond between two like atoms of a non-metal or metalloid to those atoms.", "The remaining notes are on the crystal's structure and ground state.", "In a crystal of molecules, the gap in r²SCAN+rVV10 was typically 35 to 45% narrower than by G₀W₀ in our tests."], "values": {"mean_charges_e": {"C": 0.38, "H": 0.18, "O": -1.34, "N": -1.32, "S": 1.39}, "charges_of_unlike_sites_e": {"C1": 0.37, "C2": 0.43, "C3": -0.21, "C4": 0.91, "H1": 0.14, "H2": 0.11, "H3": 0.12, "H4": 0.09, "H5": 0.55, "H6": 0.06, "N1": -1.35, "N2": -1.28}, "mean_basin_volumes_Å3": {"C": 10.0, "H": 5.3, "O": 18.5, "N": 14.8, "S": 16.0}}, "structure": {"cell": {"a": 6.5, "b": 8.799, "c": 9.662}, "sites": [["C", "4a", 0.0604, 0.1552, 0.3701], ["C", "4a", 0.0883, 0.1634, 0.511], ["C", "4a", 0.1635, 0.5795, 0.6407], ["C", "4a", 0.2221, 0.0185, 0.9375], ["H", "4a", 0.0416, 0.7159, 0.1986], ["H", "4a", 0.0194, 0.2393, 0.5853], ["H", "4a", 0.1195, 0.5209, 0.7356], ["H", "4a", 0.219, 0.4989, 0.5634], ["H", "4a", 0.2075, 1.0029, 0.2225], ["H", "4a", 0.2192, 0.3347, 0.1599], ["O", "4a", 0.1347, 0.2826, 0.8246], ["N", "4a", 0.1826, 0.0388, 0.3247], ["N", "4a", 0.224, 0.0529, 0.5524], ["S", "4a", 0.0533, 0.1767, 0.9328]], "relaxed_in": "r²SCAN+rVV10", "starting_structure": "a measured one from the Crystallography Open Database"}, "ground_state": {"method": "r²SCAN+rVV10", "program": "our DFT code", "energy_above_hull_meV_per_atom": 268, "magnetic_order": "none"}, "notes_on_the_results": {"notes": ["The remaining notes are on the crystal's structure and ground state.", "Its volume ends 8% smaller than in the measured structure from which it began. The calculation leaves out thermal and zero-point expansion."]}, "run_times": {"this_property": ["Our DFT code, r²SCAN+rVV10 single point with Bader charges (56 atoms, 72 k-points): 30 s on 16 vCPUs (AMD EPYC)."]}}